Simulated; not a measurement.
{"formula": "AlTaO4", "space_group": "P2_1/c", "property": "refractive index and optical absorption", "method": {"name": "r²SCAN by independent particles, moved to HSE06's gap, without excitons, local fields, phonons or spin–orbit coupling", "program": "dft", "known_error": "In our tests on 54 crystals with direct gaps over 1.2 eV, it missed the refractive index measured below the gap by 3% on average, while Abbe numbers were about a quarter too high, and absorption near the edge was often only half the measured."}, "notes": ["The onsets share the error of HSE06's gap. In our tests on 35 oxides of early transition metals to which it gave over 4 eV, HSE06's gap was always wider than the measured one, mostly an edge of absorption, by 1.0 eV on average.", "The remaining notes are on the crystal's structure and ground state.", "The gap in r²SCAN is typically 20 to 30% too narrow, by our tests."], "values": {"refractive_index_at_long_wavelengths": 2.05, "electronic_permittivity": 4.21, "refractive_index_at_589_nm": 2.1, "refractive_index_at_589_nm_by_polarisation": {"at 25° from c": 2.03, "along b": 2.06, "at 49° from a": 2.2}, "birefringence_at_long_wavelengths": 0.154, "birefringence_at_589_nm": 0.164, "abbe_number": 32, "onset_of_direct_absorption_at_1_per_μm_eV": 4.16, "onset_above_band_gap_eV": 0.16, "onset_of_direct_absorption_at_10_per_μm_eV": 5.4, "direct_absorption_at_589_nm_per_μm": 0, "efficiency_of_an_ideal_solar_cell_0.5_μm_thick_by_direct_absorption_percent": 0.0}, "structure": {"cell": {"a": 5.416, "b": 4.599, "c": 5.479, "beta": 114.49}, "sites": [["Al", "2a", 0, 0, 0], ["Ta", "2d", 0.5, 0, 0.5], ["O", "4e", 0.1497, 0.2009, 0.3477], ["O", "4e", 0.3404, 0.6884, 0.6437]], "relaxed_in": "r²SCAN", "starting_structure": "a calculated one from the Alexandria database"}, "ground_state": {"method": "r²SCAN", "program": "dft", "energy_above_hull_meV_per_atom": 64, "magnetic_order": "none"}, "notes_on_the_results": {"notes": ["Every transition is moved up by 1.07 eV, which makes the least direct gap 4.01 eV, as in HSE06. That is also its band gap.", "The transition across r²SCAN's least direct gap, at Γ, is forbidden or nearly so: its Kane energy 2|p|²/m is under 0.01 eV. The first transition at that point whose mean Kane energy is 1 eV or more lies 1.45 eV higher.", "Some polarisation reaches 1 per μm at 4.11 eV, and at 5.06 eV all of them do, a spread of 0.95 eV. The first polarisation lies nearly perpendicular to the ab plane and the last at 6° from a, 80° apart.", "Up to 11 eV, the mean ε₂, smoothed by 0.1 eV, has a peak of 6.6 at 6.7 eV.", "The remaining notes are on the crystal's structure and ground state.", "The crystal lies 64 meV per atom above another structure of this formula, a measured one (COD 9004254) in space group Pbcn."]}, "run_times": {"this_property": ["HSE06 single point with band energies (12 atoms, 90 k-points, bands at 2 k-points): 16 s on 16 vCPUs (AMD EPYC).", "r²SCAN single point with independent-particle optics (12 atoms, 120 k-points, 60-point k-mesh for the optics, 81 bands, k·p interpolation between the k-points): 37 s on 4 vCPUs (AMD EPYC).", "r²SCAN single point with independent-particle optics (12 atoms, 120 k-points, 1 k-point for the optics, 28 empty bands): 9 s on 4 vCPUs (AMD EPYC).", "Together these used 7.3 vCPU-minutes."]}}